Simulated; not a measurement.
{"material": "amorphous Si₅₅Sr₃₈Al₇ oxynitride with 48% N", "family": "silicate glasses and oxynitrides", "design": {"base": "Si", "second": "Al", "second_percent": 7, "third": "Sr", "third_percent": 38, "fourth": null, "fourth_percent": 0, "nitrogen": 48}, "nominal_atomic_percent": {"Al": 3.07, "N": 26.93, "O": 29.18, "Si": 24.14, "Sr": 16.68}, "method": "One cell of this glass, which learned potentials quenched from the melt and DFT then relaxed. One cell's values scatter about the glass's. Springs kept the hot anions from pairing. So fast a quench leaves more disorder than a real glass has, and the composition may really crystallise or unmix. VASP then calculated the cells in r²SCAN+rVV10 at one k-point, without spin. A cell counts as relaxed if no force is over 0.15 eV/Å. A learned potential proposes how the ions follow a strain or a field, and directions in which it slides are pinned. That can leave one cell's modulus a fifth too high. The moduli are Voigt's averages, an upper bound. Neighbours are counted within 1.32 times the cation's usual distance to its three nearest anions, and their means are over the cations. The mean bond length averages each kind of bond's median. The formation energy is from the elements' crystals and molecules, whose runs had their own cutoff and k-meshes, with no correction. The electrons' responses are plain r²SCAN's. The spectrum is of independent electrons on a finer mesh, with the empty bands raised by HSE06's shift. Tauc's line is fitted where α is 30,000 to 200,000 per cm, and no gap is given where it ends well below the cells' lowest transitions. The index is at 633 nm, from ε∞ in a finite field, with that spectrum's dispersion.", "check_against_measurements": {"summary": "Against measurements on dense films and bulk glasses of oxides and oxynitrides, this method's mean error, and its root-mean-square error in a change, were: density 1% low and 5% (45 cases); Young's modulus 18% low and 21% (29 cases); index 1% high and 3% (34 cases); dielectric constant κ 3% low and 37% (76 cases); Tauc gap 13% low and 23% (31 cases, and 1 with no value). Over amorphous materials of all sorts, they were 1% high and 2% for 50 bond lengths, and 1% high and 13% for 53 coordination numbers. No formation energy or thermal conductivity was compared.", "properties": {"density": {"bar": "met", "least_change_taken_as_resolved": "12%"}, "Young's modulus": {"bar": "missed, with an error in a change of 21% (23% among films), against a bar of 11% and 64% for predicting no change", "least_change_taken_as_resolved": "26%"}, "refractive index": {"bar": "missed, with an error in a change of 4.1% among films, against a bar of 3.5% and 19% for predicting no change", "least_change_taken_as_resolved": "7%"}, "dielectric constant κ": {"bar": "missed, with an error in a change of 37% (45% among films), against a bar of 15% and 90% for predicting no change", "least_change_taken_as_resolved": "45%"}, "Tauc gap": {"bar": "missed, with an error in a change of 23%, against a bar of 9% and 39% for predicting no change", "least_change_taken_as_resolved": "26%"}, "mean bond length": {"bar": "missed, with an error in a change of 2.7% among films, against a bar of 2% and 22% for predicting no change", "least_change_taken_as_resolved": "4%"}, "mean coordination number": {"bar": "missed, with an error in a change of 13% (15% among films), against a bar of 10% and 69% for predicting no change", "least_change_taken_as_resolved": "17%"}}}, "atoms_in_the_cell": {"Al": 3, "N": 27, "O": 29, "Si": 24, "Sr": 17}, "density_g_per_cm3": 3.604, "youngs_modulus_gpa": 85.489, "mean_coordination": 5.0, "mean_bond_length_angstrom": 2.189, "formation_energy_ev_per_atom": -2.246, "static_dielectric_constant": 11.067, "refractive_index": 1.825, "tauc_gap_ev": 4.58, "bulk_modulus_gpa": 75.917, "shear_modulus_gpa": 32.572, "electronic_dielectric_constant": 3.241, "hse06_gap_between_levels_at_gamma_ev": 3.683, "failures": [], "structure_from_the_learned_potential": {"cubic_cell_side_angstrom": 11.276, "positions_angstrom": {"Al": [[3.717, 6.275, 3.854], [11.254, 4.216, 8.617], [1.999, 4.828, 2.619]], "N": [[5.225, 7.522, 11.055], [6.368, 7.663, 2.549], [6.264, 8.064, 5.025], [3.607, 2.505, 8.491], [7.821, 4.72, 10.303], [3.087, 11.063, 8.258], [4.812, 3.171, 2.304], [5.425, 5.449, 4.053], [10.067, 9.57, 9.525], [7.355, 2.817, 1.11], [3.618, 5.624, 2.091], [10.37, 4.303, 3.701], [10.36, 6.955, 2.615], [3.298, 0.823, 2.014], [10.542, 5.602, 6.092], [10.448, 8.111, 7.032], [8.405, 6.291, 8.07], [2.592, 3.137, 0.504], [7.878, 1.415, 6.793], [6.004, 0.702, 1.164], [5.157, 10.205, 3.154], [9.547, 3.516, 8.216], [6.351, 5.347, 1.248], [0.6, 4.967, 1.419], [0.446, 10.584, 7.561], [8.146, 6.069, 4.599], [4.047, 10.014, 0.439]], "O": [[5.821, 9.793, 9.521], [9.139, 4.838, 1.347], [7.134, 3.89, 7.648], [3.59, 4.012, 6.123], [2.41, 8.671, 7.05], [4.364, 1.032, 6.304], [2.064, 5.753, 4.203], [10.463, 1.007, 5.869], [10.967, 5.982, 8.746], [8.591, 11.012, 4.586], [7.551, 1.237, 10.016], [8.678, 3.577, 5.499], [1.697, 1.511, 6.583], [1.242, 10.761, 4.925], [0.08, 8.433, 0.394], [6.808, 1.819, 3.565], [0.296, 3.592, 10.252], [1.585, 4.289, 7.809], [1.272, 8.657, 2.656], [4.046, 5.298, 8.329], [2.202, 3.131, 3.169], [0.559, 11.047, 11.115], [2.13, 5.572, 10.609], [10.152, 9.65, 2.577], [1.529, 9.087, 9.552], [3.81, 8.015, 3.943], [8.829, 0.628, 0.942], [7.876, 7.639, 0.297], [9.032, 10.314, 7.1]], "Si": [[5.373, 8.622, 3.625], [1.394, 4.269, 0.044], [6.727, 6.661, 4.021], [6.149, 2.142, 2.15], [9.43, 5.02, 4.948], [10.008, 6.512, 7.416], [8.43, 2.971, 6.999], [3.171, 1.256, 7.417], [0.176, 9.604, 10.485], [3.185, 2.506, 1.983], [8.242, 4.696, 8.727], [6.473, 7.093, 0.913], [11.022, 8.37, 2.111], [4.594, 11.007, 1.753], [0.64, 0.299, 6.176], [7.699, 4.413, 0.639], [8.896, 0.325, 6.041], [1.959, 9.858, 8.083], [3.266, 3.983, 7.704], [10.345, 9.569, 7.841], [10.443, 5.287, 2.353], [5.118, 4.875, 2.402], [5.052, 9.151, 10.754], [7.462, 1.265, 0.323]], "Sr": [[4.486, 4.674, 10.634], [3.658, 10.227, 5.34], [0.985, 11.068, 2.498], [5.953, 0.767, 8.375], [6.01, 6.031, 6.808], [0.942, 7.74, 5.019], [5.547, 2.848, 5.256], [2.754, 0.86, 10.594], [9.924, 6.455, 10.956], [8.896, 8.501, 4.955], [2.016, 6.718, 8.522], [9.996, 1.185, 9.934], [1.127, 3.788, 5.382], [9.1, 2.204, 3.251], [2.697, 7.651, 0.916], [7.795, 8.471, 9.329], [7.792, 10.213, 2.372]]}}, "structure_relaxed_by_dft": {"cubic_cell_side_angstrom": 11.246, "positions_angstrom": {"Al": [[3.698, 6.217, 3.877], [11.227, 4.207, 8.608], [1.973, 4.806, 2.62]], "N": [[5.122, 7.45, 11.034], [6.313, 7.623, 2.538], [6.288, 8.025, 5.006], [3.611, 2.571, 8.47], [7.733, 4.735, 10.24], [3.11, 11.093, 8.245], [4.799, 3.148, 2.285], [5.415, 5.406, 4.048], [10.072, 9.521, 9.526], [7.335, 2.793, 1.081], [3.599, 5.596, 2.105], [10.342, 4.268, 3.653], [10.298, 6.918, 2.525], [3.288, 0.802, 2.039], [10.51, 5.606, 6.047], [10.469, 8.095, 7.026], [8.391, 6.3, 8.028], [2.589, 3.102, 0.51], [7.838, 1.404, 6.775], [5.992, 0.676, 1.185], [5.128, 10.147, 3.158], [9.515, 3.515, 8.195], [6.336, 5.321, 1.242], [0.609, 4.941, 1.39], [0.467, 10.582, 7.566], [8.133, 6.019, 4.538], [4.043, 9.982, 0.437]], "O": [[5.734, 9.689, 9.43], [9.128, 4.816, 1.267], [7.112, 3.903, 7.585], [3.571, 4.063, 6.086], [2.448, 8.686, 7.047], [4.349, 1.096, 6.271], [2.026, 5.737, 4.191], [10.414, 1.005, 5.86], [10.923, 5.963, 8.737], [8.547, 10.927, 4.597], [7.525, 1.148, 9.994], [8.69, 3.545, 5.478], [1.686, 1.544, 6.577], [1.23, 10.76, 4.918], [0.136, 8.429, 0.417], [6.801, 1.852, 3.578], [0.308, 3.53, 10.214], [1.571, 4.312, 7.776], [1.274, 8.633, 2.696], [4.024, 5.36, 8.288], [2.192, 3.111, 3.176], [0.57, 11.05, 11.104], [2.14, 5.523, 10.559], [10.124, 9.614, 2.591], [1.574, 9.107, 9.549], [3.799, 7.958, 4.021], [8.821, 0.604, 0.963], [7.77, 7.7, 0.263], [9.019, 10.285, 7.133]], "Si": [[5.35, 8.574, 3.644], [1.398, 4.227, 0.034], [6.708, 6.613, 3.994], [6.142, 2.131, 2.152], [9.413, 4.988, 4.903], [9.999, 6.5, 7.389], [8.409, 2.955, 6.978], [3.174, 1.318, 7.404], [0.212, 9.596, 10.478], [3.176, 2.482, 1.993], [8.21, 4.705, 8.68], [6.401, 7.064, 0.898], [11.004, 8.34, 2.125], [4.578, 10.958, 1.762], [0.635, 0.321, 6.18], [7.668, 4.387, 0.606], [8.854, 0.297, 6.044], [1.996, 9.876, 8.076], [3.249, 4.035, 7.67], [10.356, 9.545, 7.843], [10.412, 5.247, 2.298], [5.1, 4.848, 2.396], [4.991, 9.079, 10.7], [7.444, 1.227, 0.337]], "Sr": [[4.483, 4.638, 10.578], [3.647, 10.289, 5.28], [0.957, 11.07, 2.495], [5.937, 0.684, 8.327], [5.958, 6.073, 6.808], [1.037, 7.775, 5.046], [5.567, 2.899, 5.277], [2.775, 0.863, 10.583], [9.847, 6.541, 10.923], [8.933, 8.41, 4.92], [1.995, 6.739, 8.522], [9.984, 1.198, 9.921], [1.097, 3.782, 5.368], [9.097, 2.109, 3.311], [2.662, 7.596, 0.935], [7.776, 8.499, 9.217], [7.763, 10.111, 2.339]]}}, "run_times": ["melt and quench on the learned potential PET-MAD-S 1.6 (with VASP's single points, to correct its pressure), 6 runs (100 to 101 atoms): 6,822 to 7,288 s each on 4 vCPUs (AMD EPYC).", "r²SCAN+rVV10 relaxation in VASP, 6 runs (100 to 101 atoms): 403 to 1,056 s each on 16 vCPUs (AMD EPYC, Intel Xeon).", "r²SCAN response to a field in VASP, 4 runs (100 to 101 atoms): 1,800 to 2,017 s each on 16 vCPUs (AMD EPYC).", "r²SCAN+rVV10 force constants in VASP, 4 runs (100 to 101 atoms): 516 to 697 s each on 16 vCPUs (AMD EPYC).", "r²SCAN+rVV10 elastic constants in VASP, 6 runs (100 to 101 atoms): 830 to 1,130 s each on 16 vCPUs (AMD EPYC, Intel Xeon).", "HSE06 levels in VASP, 4 runs (100 to 101 atoms): 204 to 310 s each on 16 vCPUs (AMD EPYC).", "r²SCAN optical spectrum in VASP, 4 runs (100 to 101 atoms): 827 to 1,266 s each on 16 vCPUs (AMD EPYC)."]}